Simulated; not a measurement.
{"formula": "CsPaUO6", "space_group": "Imma", "property": "effective masses", "method": {"name": "r²SCAN without spin–orbit coupling or phonons, as the bare bands' conductivity masses, averaged over each edge's carriers at 300 K", "program": "The DFT code and BoltzTraP2 26.3.1"}, "notes": ["A carrier's mass is the harmonic mean over directions.", "The distance to the next band is the least at one k-point, among the states within 0.1 eV of the edge.", "A density-of-states mass gives the effective density of states at 300 K, and can lie under the conductivity mass where a band isn't parabolic.", "Values are capped at 50 mₑ. A heavier mass is only rough, and the interpolation's noise can make it far too light.", "In reality an actinide's 5f bands are much changed by spin–orbit coupling and by correlation, which are left out, so the figures for any edge that is made of them are only a rough guide.", "Coordinates of k are in the reciprocal axes of the conventional cell.", "The remaining notes are on the crystal's structure and ground state.", "Few compounds of Pa have been made, so a missing competing phase is likelier than usual.", "Where empty 5f levels set the gap, that in r²SCAN can be far narrower than a hybrid functional's, and we haven't tested it against measurement.", "With spin–orbit coupling a gap in r²SCAN is usually too narrow, so it needn't be nearer the real one than the gap without."], "caution": "Some of these results are doubtful; see the notes after them.", "values": {"electron_mass_mₑ": 29, "electron_masses_by_direction_mₑ": {"along b": 10, "along c": "over 50", "along a": "over 50"}, "electron_density_of_states_mass_mₑ": 19, "effective_density_of_conduction_states_at_300_K_per_cm3": 2.1e+21, "conduction_bottom_at": "Γ", "distance_to_the_next_conduction_band_eV": 0.0, "hole_mass_mₑ": 4.8, "hole_masses_by_direction_mₑ": {"along a": 4.2, "along c": 5.0, "along b": 5.5}, "hole_density_of_states_mass_mₑ": 8.4, "effective_density_of_valence_states_at_300_K_per_cm3": 6.1e+20, "valence_top_at": "zone-boundary point k = (0, 0.5, 0.5)", "distance_to_the_next_valence_band_eV": 0.0}, "structure": {"cell": {"a": 7.961, "b": 8.008, "c": 11.267}, "sites": [["Cs", "4e", 0, 0.25, 0.6259], ["Pa", "4c", 0.25, 0.25, 0.25], ["U", "4a", 0, 0, 0], ["O", "4e", 0, 0.25, 0.319], ["O", "4e", 0, 0.25, 0.9403], ["O", "16j", 0.184, 0.0539, 0.1228]], "relaxed_in": "r²SCAN", "starting_structure": "a calculated one from the Alexandria database"}, "ground_state": {"method": "r²SCAN", "program": "dft", "energy_above_hull_meV_per_atom": 7, "magnetic_order": "none"}, "notes_on_the_results": {"notes": ["Electrons, whose edge lies at Γ: 10.0 mₑ along b, 550 along c and 970 along a, with a harmonic mean of 29.2. Their density-of-states mass, with all bands and valleys, is 19.1 mₑ. At the edge's own wavevector, the next band lies 0.13 eV higher. Among the states within 0.1 eV of the edge, that vertical distance falls to zero."], "on_the_method": {"known_error": "We have no test on bands as narrow as its electrons' and holes', whose masses depend strongly on the functional, and whose real carriers often hop as small polarons."}}, "run_times": {"this_property": ["r²SCAN single point with band energies, 5 runs (18 atoms, 3×3×3 k-mesh): from 8 s (bands at 33 k-points) to 75 s (bands at 320 k-points) on 16 vCPUs, summing to 2.4 min.", "BoltzTraP2, band interpolation and Boltzmann transport (18 atoms, 9 bands, 454 irreducible k-points): 5 s on 4 vCPUs (AMD EPYC).", "Together these used 38 vCPU-minutes."]}}